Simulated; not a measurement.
{"formula": "Ca4ReN5", "space_group": "I4", "property": "relaxed structure and formation energy", "method": {"name": "r²SCAN", "program": "dft", "known_error": "On compounds other than oxides and halides in our tests, it missed measured formation enthalpies by 0.06 eV per atom and volumes by 1.6% on average. Its competing phases and elements may have used any of our builds. Put on one zero, their energies agreed within 0.13 meV per atom in nine of ten, but about one magnetic run in fifty ended in another state."}, "notes": ["A learned potential took the relaxation's first steps, and DFT finished it. No distortion of lower symmetry was looked for, except any that an order of spins or orbitals brings, so the crystal may be unstable against one.", "The values with spin–orbit coupling rest on a further run, with no atom moved. All the others leave it out.", "The hull is built from a list of measured and predicted phases of these elements, in the same method. Most of those were relaxed by a learned potential and then loosely by DFT, which in a few left the potential's cell as it was.", "In our tests the cohesive energies of 22 transition metals missed by 0.4 eV per atom on average, and a compound carries its elements' errors in proportion.", "A label such as N1 counts that element's sites, in the structure's order.", "The formation energy is relative to fcc Ca, hcp Re and N₂ molecules.", "Our list of phases has no other structure of this formula, so none was compared.", "The gap in r²SCAN is typically 20 to 30% too narrow, by our tests."], "structure": {"cell": {"a": 7.404, "c": 5.045}, "sites": [["Ca", "8c", 0.1052, 0.3012, 0], ["Re", "2a", 0, 0, 0.4392], ["N", "2a", 0, 0, 0.0853], ["N", "8c", 0.0821, 0.2534, 0.5083]], "relaxed_in": "r²SCAN", "before_relaxation": {"source": "a calculated one from the Alexandria database", "space_group": "I4", "cell": {"a": 7.456, "c": 5.088}, "sites": [["Ca", "8c", 0.1059, 0.3013, 0], ["Re", "2a", 0, 0, 0.4394], ["N", "2a", 0, 0, 0.0836], ["N", "8c", 0.0824, 0.2542, 0.5086]]}}, "values": {"formation_energy_eV_per_atom": -1.036, "energy_above_hull_meV_per_atom": 0, "cohesive_energy_eV_per_atom": 5.02, "band_gap_eV": 1.82, "gap_is_direct": false, "least_direct_gap_eV": 1.87, "density_g_per_cm3": 5.0, "volume_Å3_per_atom": 13.83, "magnetic_order": "none", "formation_energy_with_spin_orbit_eV_per_atom": -1.029, "band_gap_with_spin_orbit_eV": 1.72, "least_direct_gap_with_spin_orbit_eV": 1.8, "dimensions_of_bonding": 3, "is_polar": true, "nearest_neighbours_Å": {"Re–N": 1.79, "Ca–N": 2.33}, "neighbours": {"Ca": "6 N at 2.33 to 2.75 Å [CaN₆ octahedron, uneven bonds, angles 71 to 100°]", "Re": "5 N (1 at 1.79 and 4 at 2.00 Å) [ReN₅ square pyramid]", "N1": "1 Re at 1.79 Å and 4 Ca at 2.40 Å", "N2": "1 Re at 2.00 Å and 5 Ca at 2.33 to 2.75 Å"}, "shortest_distances_of_other_pairs_Å": {"Ca–Re": 3.24, "Ca–Ca": 3.33}, "lowest_mixture_of_other_formulas": [{"formula": "Ca3ReN4", "space_group": "P31c", "share_of_atoms": 0.8, "formation_energy_eV_per_atom": -1.004, "structure_is_from": "the Materials Project"}, {"formula": "CaN", "space_group": "C2/m", "share_of_atoms": 0.2, "formation_energy_eV_per_atom": -0.856, "structure_is_by_analogy": true}], "energy_above_that_mixture_meV_per_atom": -62}, "notes_on_the_results": {"notes": ["Through its 6 N, Ca shares edges with 9 Ca and 2 Re, and corners with 5 Ca (Ca–N–Ca 159 to 163°) and 2 Re. Through its 5 N, Re shares edges with 8 Ca, and corners with 8 Ca.", "The relaxed crystal is itself among the listed phases, one from Alexandria.", "No moments survive from a start with parallel spins.", "The band gap is indirect, from a point near k = (0, 0, 0.07) to a point near k = (0.72, 0, 0.23). The least direct gap lies at a point near k = (0.06, 0.72, 0). Here k is in the reciprocal axes of the conventional cell."]}, "run_times": {"relaxation_and_ground_state": ["The learned potential PET-MAD, first guess at the structure, which DFT may not use (10 atoms): 14 s on 4 vCPUs (AMD EPYC).", "r²SCAN single point, 3 runs (10 atoms): from 4 s (45 k-points) to 12 s (320 k-points) on 4 vCPUs (AMD EPYC), summing to 26 s.", "r²SCAN relaxation (10 atoms, 81 k-points, 6 steps): 11 s on 4 vCPUs (AMD EPYC).", "r²SCAN single point with band energies, 3 runs (10 atoms, 81 k-points): from 7 s (bands at 15 k-points) to 12 s (bands at 62 k-points) on 4 vCPUs, summing to 28 s.", "r²SCAN+SOC single point with band energies (10 atoms, 45 k-points, bands at 11 k-points): 12 s on 4 vCPUs (AMD EPYC).", "Together these used 6.1 vCPU-minutes."]}}